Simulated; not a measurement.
{"formula": "MoO2F2", "space_group": "Cmcm", "property": "band gap under pressure", "method": {"name": "r²SCAN+rVV10, from cells of slightly less and more volume with the shape and atoms relaxed, at 0 K", "program": "dft", "known_error": "In our tests of r²SCAN on nine mostly stiff crystals without moments, the gap's dE/d ln V was on average 1.0 eV from the measured one and its dE/dP 7 meV per GPa, though a soft crystal's error per GPa can be many times that."}, "notes": ["Its molecules, chains or layers are only weakly bound to one another, so the modulus, and any slope per GPa, is rough.", "The remaining notes are on the crystal's structure and ground state.", "In a wide-gap oxide of Ti, V, Nb, Ta, Mo or W, the gap in r²SCAN+rVV10 is typically 0 to 15% below the measured edge of absorption, by our tests."], "values": {"gap_slope_with_pressure_meV_per_GPa": -32.8, "gap_slope_with_log_volume_eV": 1.05, "least_direct_gap_slope_with_log_volume_eV": 2.78, "hydrostatic_bulk_modulus_GPa": 31.9}, "structure": {"cell": {"a": 5.517, "b": 5.593, "c": 8.182}, "sites": [["Mo", "4c", 0, 0.1663, 0.25], ["O", "8g", 0.2439, 0.9768, 0.25], ["F", "8f", 0, 0.2543, 0.0318]], "relaxed_in": "r²SCAN+rVV10", "starting_structure": "a calculated one from the Alexandria database"}, "ground_state": {"method": "r²SCAN+rVV10", "program": "dft", "energy_above_hull_meV_per_atom": 0, "band_gap_eV": 3.35, "magnetic_order": "none"}, "notes_on_the_results": {"notes": ["With 2% less and more volume (steps of 0.02 in ln V), and the shape and atoms relaxed, the pressure changes by +0.70 and −0.58 GPa, which is a bulk modulus of 31.9 GPa. Each 1% of volume changes a by 0.17%, b by 0.11% and c by 0.72%.", "The r²SCAN+rVV10 gap changes by −21 meV when squeezed and by +21 meV when stretched, so dE/d ln V is 1.05 eV and dE/dP is −32.8 meV per GPa.", "The least direct gap changes by −56 meV when squeezed and by +55 meV when stretched, so its dE/d ln V is 2.78 eV and its dE/dP is −87.4 meV per GPa."]}, "run_times": {"this_property": ["r²SCAN+rVV10 relaxation in a fixed cell, 6 runs (10 atoms, 300 k-points): from 8 s (1 step) to 15 s (5 steps) on 16 vCPUs (AMD EPYC), summing to 62 s.", "r²SCAN+rVV10 single point with band energies, 3 runs (10 atoms, bands at 40 k-points): from 8 s (72 k-points) to 9 s (64 k-points) on 4 vCPUs (AMD EPYC), summing to 25 s.", "Together these used 18 vCPU-minutes."]}}